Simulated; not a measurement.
{"formula": "Ra3In4O9", "space_group": "R-3m", "property": "electric field gradients and quadrupole couplings", "method": {"name": "r²SCAN", "program": "dft", "known_error": "In our tests on 74 crystals, 83 quadrupole couplings of various elements lay typically 10% from the measured ones, and within 25% four times in five, though small ones can be far off."}, "notes": ["The gradients are for atoms at rest. Vzz is the tensor's principal value of largest size. A coupling is the size of eQVzz/h, for the isotope's tabulated quadrupole moment Q (Stone, IAEA, INDC(NDS)-0833, 2021). A site's number counts its element's sites in the structure's order.", "Spin–orbit coupling is left out, which can move the gradients at and beside In. In our tests it moved some heavy elements' by next to nothing, and Bi's in Bi₂Se₃ by over half.", "We haven't compared a gradient at Ra1 and Ra2 with measurement, so the known error doesn't cover it.", "The remaining notes are on the crystal's structure and ground state.", "Nearly all the compounds of Ra from which the hull is built are copies of like elements' compounds, so a missing competing phase is likelier than usual.", "The gap of an oxide of Zn, Cd, In or tetravalent Sn in r²SCAN is often half the real one."], "caution": "Some of these results are doubtful; see the notes after them.", "values": {"sites": {"Ra1": {"Vzz_1e21_V_per_m2": 27.2, "asymmetry": 0.0}, "Ra2": {"Vzz_1e21_V_per_m2": 36.5, "asymmetry": 0.0}, "In1": {"Vzz_1e21_V_per_m2": -4.55, "asymmetry": 0.0, "Vzz_axis": "along c", "isotope": "115In", "quadrupole_coupling_size_MHz": 84.9, "highest_NQR_line_MHz": 14.2}, "In2": {"Vzz_1e21_V_per_m2": -3.08, "asymmetry": 0.0, "Vzz_axis": "along c", "isotope": "115In", "quadrupole_coupling_size_MHz": 57.5, "highest_NQR_line_MHz": 9.59}, "O1": {"Vzz_1e21_V_per_m2": 7.41, "asymmetry": 0.04, "isotope": "17O", "quadrupole_coupling_size_MHz": 4.59, "highest_NQR_line_MHz": 1.38}, "O2": {"Vzz_1e21_V_per_m2": -5.28, "asymmetry": 0.97, "isotope": "17O", "quadrupole_coupling_size_MHz": 3.27, "highest_NQR_line_MHz": 0.87}}}, "structure": {"cell": {"a": 5.971, "c": 24.62}, "sites": [["Ra", "3a", 0, 0, 0], ["Ra", "6c", 0, 0, 0.4217], ["In", "6c", 0, 0, 0.1595], ["In", "6c", 0, 0, 0.2822], ["O", "9e", 0.5, 0, 0], ["O", "18h", 0.1599, 0.8401, 0.777]], "relaxed_in": "r²SCAN", "starting_structure": "a guess, made by putting other elements into another crystal's structure, with its cell estimated from like compounds, by learned potentials and a fit to DFT's volumes"}, "ground_state": {"method": "r²SCAN", "program": "dft", "energy_above_hull_meV_per_atom": 0, "magnetic_order": "none"}, "notes_on_the_results": {"notes": ["By Löwdin's projections, In1's p orbital along the axis of Vzz holds 0.41 electrons, and the two across it 0.40 each on average; In2's p orbital along the axis of Vzz holds 0.42 electrons, and the two across it 0.42 each on average. These counts move charge from anions to cations, so they compare only between sites with like neighbours, and to about 0.03 electron. In our tests an imbalance of under 0.2 electron followed the gradient poorly.", "Where the asymmetry is near 1, Vzz's sign and axis say little.", "The remaining notes are on the crystal's structure and ground state.", "The crystal's relaxation began in space group R32 with 16 atoms in the primitive cell, and ended within 0.03 Å of the higher symmetry of space group R-3m."]}, "run_times": {"this_property": ["r²SCAN single point with electric field gradients (16 atoms, 196 k-points): 39 s on 4 vCPUs (Intel Xeon).", "r²SCAN single point (16 atoms, 196 k-points): 52 s on 4 vCPUs (Intel Xeon).", "Together these used 6.1 vCPU-minutes."]}}